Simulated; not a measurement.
{"formula": "Bi4Te3S3", "space_group": "R3m", "property": "orbital make-up of the electronic states", "method": {"name": "r²SCAN+rVV10, with Löwdin's projections of the states", "program": "our DFT code", "known_error": "In our tests on 61 crystals, our DFT code and VASP agreed within 0.05 eV on a centre and 1 point on a share nine times in ten, but another choice of orbitals often changes a share by 10 to 60% of itself, and typically moves a centre by 0.1 eV, or by 0.3 for an early metal's d and 0.7 for a metal's p."}, "notes": ["Our DFT code projects the states on free atoms' orbitals, made orthogonal by Löwdin's method, and our own script averages over energy, so counts and shares are approximate.", "A shell's centre is the mean energy of the middle 80% of its filled states, over all its element's atoms, and its marks are the means around their 10% and 90% points. Its count includes its share of the bonds, so a formally empty shell has one too.", "Energies are from the valence-band top, and states are counted down to −17 eV. A shell may have gaps between its marks, so its centre is a mean and needn't be a level. Weight in a distant band can pull a mark far out, and the centre too.", "The shares of the highest filled and the lowest empty state are means over any states that are degenerate with them. Those within 0.3 eV can differ, since a flatter band nearby can outweigh that state.", "The rest of the states lies in shells that aren't named, such as most elements' outer s, or in no orbital, as between the atoms.", "These states are calculated without spin–orbit coupling, which would split Bi 6p and Te 5p, and could mix or swap the make-up of the band edges.", "The remaining notes are on the crystal's structure and ground state.", "Without spin–orbit coupling, the gap in r²SCAN+rVV10 of a compound of Pb, Bi or Po can be far wider than the real one, as it is in PbTe and Bi₂Te₃.", "With spin–orbit coupling a gap in r²SCAN+rVV10 is usually too narrow, so it needn't be nearer the real one than the gap without."], "structure": {"cell": {"a": 4.197, "c": 59.629}, "sites": [["Bi", "3a", 0, 0, 0], ["Bi", "3a", 0, 0, 0.1012], ["Bi", "3a", 0, 0, 0.4937], ["Bi", "3a", 0, 0, 0.6072], ["Te", "3a", 0, 0, 0.1907], ["Te", "3a", 0, 0, 0.4045], ["Te", "3a", 0, 0, 0.9103], ["S", "3a", 0, 0, 0.3038], ["S", "3a", 0, 0, 0.689], ["S", "3a", 0, 0, 0.7979]], "relaxed_in": "r²SCAN+rVV10", "starting_structure": "a calculated one from the Materials Project"}, "values": {"filled_shells": {"Bi 6s": {"electrons_per_atom": 2.0, "centre_eV": -10.49, "lower_mark_eV": -13.3, "upper_mark_eV": -4.1}, "Bi 6p": {"electrons_per_atom": 2.4, "centre_eV": null, "lower_mark_eV": null, "upper_mark_eV": -1.5}, "Te 5s": {"electrons_per_atom": 1.9, "centre_eV": -10.54, "lower_mark_eV": -12.3, "upper_mark_eV": -7.2}, "Te 5p": {"electrons_per_atom": 4.3, "centre_eV": -2.09, "lower_mark_eV": -4.8, "upper_mark_eV": -0.6}, "S 3p": {"electrons_per_atom": 4.7, "centre_eV": -2.67, "lower_mark_eV": -5.2, "upper_mark_eV": -0.9}}, "shares_within_0.3_eV_of_the_valence_band_top_percent": {"Te 5p": 54, "S 3p": 24, "Bi 6s": 11, "Bi 6p": 8, "Te 5s": 1, "the rest": 2}, "shares_within_0.3_eV_of_the_conduction_band_bottom_percent": {"Bi 6p": 58, "Te 5p": 19, "S 3p": 5, "Bi 6s": 3, "Te 5s": 1, "the rest": 13}, "shares_of_the_highest_filled_state_percent": {"Te 5p": 52, "S 3p": 22, "Bi 6s": 13, "Bi 6p": 9, "Te 5s": 1, "the rest": 3}, "shares_of_the_lowest_empty_state_percent": {"Bi 6p": 55, "Te 5p": 19, "Bi 6s": 5, "Te 5s": 4, "S 3p": 3, "the rest": 14}}, "ground_state": {"method": "r²SCAN+rVV10", "program": "our DFT code", "energy_above_hull_meV_per_atom": 14, "magnetic_order": "none"}, "notes_on_the_results": {"notes": ["Part of Bi 6p lies far down, among the s bands, which pull its lower mark down to −10.5 eV, and can pull its centre too, which comes out at −3.86 eV, so neither is given as a value."]}, "run_times": {"this_property": ["Our DFT code, r²SCAN+rVV10 single point with density of states (10 atoms, 8×8×8 k-mesh, 15×15×15 k-mesh for the density of states): 2.1 min on 16 vCPUs (AMD EPYC)."]}}